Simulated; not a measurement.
{"formula": "Cr3CoN", "space_group": "Cmcm", "property": "altermagnetism and spin splitting", "method": {"name": "r²SCAN", "program": "our DFT code", "known_error": "Its classing of a given order agreed with a second analysis for all 137 antiferromagnets in our tests, so it is as sure as the calculated order and structure."}, "notes": ["The remaining notes are on the crystal's structure and ground state.", "r²SCAN can give a metal moments that are too large, or that the real one lacks, and can choose the wrong order.", "r²SCAN puts the magnetic metals Cr, Fe and Co too low in energy beside many of their compounds, so this crystal's energy above the hull may be too high."], "caution": "The crystal's structure or ground state is in some doubt; see the notes after the results.", "structure": {"cell": {"a": 2.724, "b": 10.288, "c": 7.872}, "sites": [["Cr", "4c", 0, 0.0292, 0.25], ["Cr", "8f", 0, 0.361, 0.0343], ["Co", "4c", 0, 0.7482, 0.25], ["N", "4a", 0, 0, 0]], "relaxed_in": "r²SCAN", "starting_structure": "a calculated one from the Alexandria database"}, "values": {"is_altermagnet": false, "largest_spin_moment_within_a_sphere_μB": 2.26}, "ground_state": {"method": "r²SCAN", "program": "our DFT code", "energy_above_hull_meV_per_atom": 238, "magnetic_order": "antiferromagnetic"}, "repeats": [{"of": "an analysis of altermagnetism", "report": ["VASP calculated it again in r²SCAN, from its magnetic order and with no atom moved. The largest moment in an atom's sphere is 2.26 μB, where it was 2.26.", "Spin symmetry: it isn't an altermagnet, since a translation takes one spin's atoms to the other's, which makes the two spins' bands the same at every k-point. None of the orders that the ground state searched is one.", "VASP made no search of its own for magnetic orders."], "run_times": {"this_calculation": ["VASP, r²SCAN single point (20 atoms, 24 k-points, spin-polarised, light settings): 24 min on 4 vCPUs (Intel Xeon).", "VASP, r²SCAN single point (20 atoms, 216 k-points, spin-polarised): 3.9 h on 16 vCPUs (Intel Xeon).", "Together these used 65 vCPU-hours."]}}], "notes_on_the_results": {"notes": ["In the calculated order, spins are opposed in half of the Co–Cr2 pairs at 2.47 Å and in none at 2.50 Å. An element's sites are numbered as they come in the structure. The real crystal's pattern can be another.", "It isn't an altermagnet, since a translation takes one spin's atoms to the other's, which makes the two spins' bands the same at every k-point. None of the orders that were searched is one.", "The remaining notes are on the crystal's structure and ground state.", "Another structure of this formula, one built by analogy with a form of Cr₃IrN, in space group P-4m2, lies 20 meV per atom below the crystal.", "In its magnetic order, a distortion strains the crystal by up to 0.6% and shifts atoms by up to 0.05 Å, which is averaged out in the structure that is given."]}}